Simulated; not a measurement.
{"formula": "HfZrAu4", "space_group": "P4/mmm", "property": "surface energy and work function", "of": {"face": "(0 0 1)", "terminations": ["Au, with Hf at 1.45 Å beneath it as cut", "Au, with Zr at 1.49 Å beneath it as cut"]}, "method": {"name": "r²SCAN on a slab", "program": "dft", "known_error": "In our r²SCAN tests on four faces of Fe and Ni, work functions were 0.25 to 1.0 eV too low, and Fe's mean surface energy matched measurement; other magnets' are untested."}, "notes": ["The slab was started in the crystal's magnetic order, and no other was tried at the face.", "The surface stress is rough: in our test on one face of a metal, it went from 0.8 to 1.9 N/m with the mesh and the thickness.", "The cut breaks 31.5 Au–Au (2.90 Å), 7.9 Hf–Au (2.89 Å) and 7.9 Zr–Au (2.94 Å) bonds per nm², for the two new faces together.", "The slab's two sides differ, so its energy and stress are their means, and any pair of numbers is in the order of the terminations.", "The slab is bare and stoichiometric. A learned potential (PET-OMat) chose its cut and starting positions, from which r²SCAN relaxed it, with its middle held. A reconstruction may have been missed, and no other thickness was tried.", "The values leave out spin–orbit coupling."], "caution": "The crystal's structure or ground state is in some doubt; see the notes after the results.", "values": {"mean_surface_energy_J_per_m2": 1.68, "work_function_eV": [5.2, 5.19], "mean_tensile_surface_stress_averaged_over_directions_N_per_m": 3.0, "outer_atoms_move_out_from_slab_middle_A": [{"Au": -0.04}, {"Au": -0.03}]}, "structure": {"cell": {"a": 3.563, "c": 8.772}, "sites": [["Hf", "1a", 0, 0, 0], ["Zr", "1d", 0.5, 0.5, 0.5], ["Au", "2g", 0, 0, 0.3297], ["Au", "2h", 0.5, 0.5, 0.1653]], "relaxed_in": "r²SCAN", "starting_structure": "a calculated one from the Alexandria database", "slab": {"atoms": 12, "thickness_A": 17.5, "surface_cell": {"a": 3.56, "b": 3.56, "gamma": 90.0}}}, "ground_state": {"method": "r²SCAN", "program": "dft", "energy_above_hull_meV_per_atom": 0, "magnetic_order": "ferromagnetic", "kind_of_order_is_decided_in_this_method": false}, "notes_on_the_results": {"notes": ["The remaining notes are on the crystal's structure and ground state.", "The magnetic order is undecided, since the lowest states are too close to rank with confidence. DFT often gives a metal weak moments that the real one lacks, so this one's may not be real."]}, "run_times": {"this_property": ["The learned potential PET-OMat, first guess at the structure, which DFT may not use (6 atoms): 10 s on 4 vCPUs (AMD EPYC).", "The learned potential PET-OMat, screening and relaxations of candidate slabs, 3 runs (at most 96 atoms): from 24 s (1 face) to 2.7 min (14 faces) on 16 vCPUs (AMD EPYC), summing to 4.0 min.", "r²SCAN relaxation in a fixed cell, 6 runs (spin-polarised, cell with vacuum): from 44 s (12 atoms, 121 k-points, 4 steps) to 7.5 min (36 atoms, 30 k-points, 10 steps) on 16 vCPUs, summing to 18 min.", "r²SCAN single point, 9 runs (spin-polarised): from 36 s (6 atoms, 2,048 k-points) to 4.7 min (36 atoms, 56 k-points, cell with vacuum) on 16 vCPUs, summing to 20 min.", "r²SCAN single point (6 atoms, 2,002 k-points): 1.7 min on 4 vCPUs (Intel Xeon).", "Together these used 12 vCPU-hours.", "These runs were for 5 cuts of its faces together."]}}